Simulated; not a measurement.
{"material": "amorphous Pb₄₉Bi₂₈Ga₂₃ oxide", "family": "optical oxide films and glasses", "design": {"base": "Pb", "second": "Ga", "second_percent": 23, "third": "Bi", "third_percent": 28, "fourth": null, "fourth_percent": 0}, "nominal_atomic_percent": {"Bi": 12.42, "Ga": 10.2, "O": 55.65, "Pb": 21.73}, "method": "One cell of this glass, which learned potentials quenched from the melt and DFT then relaxed. One cell's values scatter about the glass's. Springs kept the hot anions from pairing. So fast a quench leaves more disorder than a real glass has, and the composition may really crystallise or unmix. VASP then calculated the cells in r²SCAN+rVV10 at one k-point, without spin. A cell counts as relaxed if no force is over 0.15 eV/Å. A learned potential proposes how the ions follow a strain or a field, and directions in which it slides are pinned. That can leave one cell's modulus a fifth too high. The moduli are Voigt's averages, an upper bound. Neighbours are counted within 1.32 times the cation's usual distance to its three nearest anions, and their means are over the cations. The mean bond length averages each kind of bond's median. The formation energy is from the elements' crystals and molecules, whose runs had their own cutoff and k-meshes, with no correction. The electrons' responses are plain r²SCAN's. The spectrum is of independent electrons on a finer mesh, with the empty bands raised by HSE06's shift. Tauc's line is fitted where α is 30,000 to 200,000 per cm, and no gap is given where it ends well below the cells' lowest transitions. The index is at 633 nm, from ε∞ in a finite field, with that spectrum's dispersion.", "check_against_measurements": {"summary": "Against measurements on dense films and bulk glasses of oxides and oxynitrides, this method's mean error, and its root-mean-square error in a change, were: density 1% low and 5% (45 cases); Young's modulus 18% low and 21% (29 cases); index 1% high and 3% (34 cases); dielectric constant κ 3% low and 37% (76 cases); Tauc gap 13% low and 23% (31 cases, and 1 with no value). Over amorphous materials of all sorts, they were 1% high and 2% for 50 bond lengths, and 1% high and 13% for 53 coordination numbers. No formation energy or thermal conductivity was compared.", "properties": {"density": {"bar": "met", "least_change_taken_as_resolved": "12%"}, "Young's modulus": {"bar": "missed, with an error in a change of 21% (23% among films), against a bar of 11% and 64% for predicting no change", "least_change_taken_as_resolved": "26%"}, "refractive index": {"bar": "missed, with an error in a change of 4.1% among films, against a bar of 3.5% and 19% for predicting no change", "least_change_taken_as_resolved": "7%"}, "dielectric constant κ": {"bar": "missed, with an error in a change of 37% (45% among films), against a bar of 15% and 90% for predicting no change", "least_change_taken_as_resolved": "57%"}, "Tauc gap": {"bar": "missed, with an error in a change of 23%, against a bar of 9% and 39% for predicting no change", "least_change_taken_as_resolved": "26%"}, "mean bond length": {"bar": "missed, with an error in a change of 2.7% among films, against a bar of 2% and 22% for predicting no change", "least_change_taken_as_resolved": "4%"}, "mean coordination number": {"bar": "missed, with an error in a change of 13% (15% among films), against a bar of 10% and 69% for predicting no change", "least_change_taken_as_resolved": "17%"}}}, "atoms_in_the_cell": {"Bi": 12, "Ga": 10, "O": 54, "Pb": 21}, "density_g_per_cm3": 7.735, "youngs_modulus_gpa": 39.362, "mean_coordination": 4.326, "mean_bond_length_angstrom": 2.203, "formation_energy_ev_per_atom": -1.416, "bulk_modulus_gpa": 26.732, "shear_modulus_gpa": 15.687, "hse06_gap_between_levels_at_gamma_ev": 2.889, "failures": ["It gave no response to a field. The electrons didn't reach self-consistency."], "structure_from_the_learned_potential": {"cubic_cell_side_angstrom": 12.495, "positions_angstrom": {"Bi": [[0.694, 7.981, 1.833], [12.285, 0.108, 9.712], [4.897, 5.042, 7.419], [2.069, 9.662, 4.451], [8.459, 12.044, 7.913], [5.708, 7.605, 10.064], [6.09, 11.768, 5.049], [11.521, 6.946, 5.149], [1.799, 11.039, 0.198], [6.928, 4.567, 11.402], [7.27, 9.167, 1.028], [5.615, 10.924, 10.924]], "Ga": [[4.08, 2.089, 3.977], [2.22, 7.469, 7.554], [7.897, 2.972, 8.614], [2.242, 4.296, 8.934], [12.094, 5.826, 7.99], [10.106, 0.65, 4.899], [2.25, 7.857, 10.701], [11.783, 6.703, 11.007], [1.725, 1.585, 1.866], [12.029, 11.662, 2.552]], "O": [[2.214, 6.308, 1.861], [10.671, 11.403, 9.173], [4.944, 8.718, 8.521], [0.479, 11.068, 4.071], [11.09, 6.682, 9.285], [10.411, 12.13, 6.404], [11.878, 5.631, 3.627], [2.542, 1.15, 3.509], [4.741, 1.428, 5.527], [3.565, 11.227, 10.586], [6.857, 2.813, 10.174], [8.655, 3.76, 12.253], [5.359, 9.753, 0.439], [0.58, 0.221, 1.396], [8.174, 10.595, 12.386], [4.698, 10.755, 6.222], [1.072, 6.468, 10.826], [3.014, 5.925, 8.256], [5.376, 1.823, 2.603], [7.066, 0.59, 6.524], [1.986, 8.61, 9.034], [3.953, 7.206, 11.081], [8.672, 12.301, 4.11], [0.625, 8.131, 4.117], [7.424, 10.407, 2.701], [8.95, 1.475, 8.612], [3.093, 8.219, 6.166], [6.614, 3.291, 7.318], [5.934, 5.643, 9.178], [0.786, 11.739, 8.097], [1.049, 3.278, 2.184], [4.0, 3.915, 3.725], [0.512, 4.317, 8.377], [0.089, 2.997, 5.028], [9.566, 2.37, 5.345], [11.538, 0.735, 3.721], [9.148, 4.245, 9.117], [6.824, 12.293, 9.499], [4.034, 3.963, 0.336], [3.733, 3.436, 8.04], [10.33, 11.168, 1.931], [3.005, 1.195, 0.574], [2.102, 8.698, 12.361], [11.152, 5.153, 11.852], [10.886, 5.337, 6.644], [2.491, 9.113, 2.436], [0.522, 7.007, 6.9], [0.436, 11.175, 11.088], [7.418, 10.283, 5.81], [0.125, 10.138, 1.266], [2.255, 3.494, 10.546], [5.845, 0.175, 12.134], [8.232, 6.293, 11.031], [10.908, 7.838, 12.167]], "Pb": [[1.879, 4.957, 3.774], [5.405, 4.026, 2.027], [5.354, 8.65, 6.337], [8.899, 6.399, 8.831], [7.823, 0.887, 11.136], [3.967, 2.285, 11.309], [11.406, 3.299, 3.18], [11.269, 3.055, 6.849], [7.317, 2.5, 5.217], [10.755, 10.203, 12.203], [0.95, 0.77, 5.144], [10.382, 3.347, 10.877], [4.973, 1.399, 7.735], [9.528, 6.138, 0.489], [11.596, 10.473, 7.32], [2.993, 10.63, 8.468], [3.929, 7.785, 1.063], [4.667, 12.451, 1.567], [1.745, 4.642, 0.088], [8.496, 12.34, 1.834], [9.018, 10.087, 4.348]]}}, "structure_relaxed_by_dft": {"cubic_cell_side_angstrom": 12.182, "positions_angstrom": {"Bi": [[0.482, 7.585, 2.003], [12.042, 0.04, 9.691], [4.853, 4.867, 7.167], [2.107, 9.378, 4.482], [8.211, 11.525, 7.748], [5.838, 7.454, 9.395], [5.918, 11.387, 4.724], [11.174, 6.934, 5.219], [1.75, 10.536, 0.258], [6.463, 4.493, 11.094], [6.899, 8.864, 1.308], [5.445, 10.521, 10.841]], "Ga": [[3.924, 2.117, 4.0], [2.718, 7.299, 7.149], [7.826, 2.798, 8.397], [2.239, 4.109, 8.809], [12.161, 6.039, 8.087], [9.934, 0.652, 4.894], [2.332, 7.736, 10.171], [11.29, 6.93, 10.588], [1.482, 1.553, 1.599], [11.764, 11.346, 2.533]], "O": [[2.135, 6.072, 2.291], [10.469, 11.037, 8.977], [4.817, 7.582, 7.429], [0.956, 11.08, 3.776], [10.619, 6.882, 8.833], [10.156, 11.377, 6.038], [11.595, 5.736, 3.587], [2.34, 1.446, 3.282], [4.308, 1.121, 5.477], [3.382, 10.929, 10.335], [6.754, 2.638, 9.918], [8.395, 3.997, 11.889], [4.988, 9.539, 0.722], [0.343, 0.167, 1.128], [7.798, 10.172, 0.017], [4.383, 9.87, 4.913], [0.805, 6.694, 9.841], [2.996, 5.725, 8.135], [5.218, 1.913, 2.619], [6.849, 0.496, 6.467], [2.313, 8.584, 8.48], [4.1, 7.231, 10.54], [8.342, 0.0, 4.165], [0.218, 8.281, 4.029], [7.091, 10.298, 2.841], [8.816, 1.249, 8.517], [3.162, 7.261, 5.344], [6.559, 3.19, 7.105], [5.941, 5.333, 8.997], [0.93, 11.514, 8.006], [0.65, 3.179, 1.568], [4.03, 3.971, 4.074], [0.501, 4.297, 8.277], [0.238, 3.144, 4.913], [9.407, 2.314, 5.501], [11.3, 0.777, 3.668], [9.077, 4.101, 8.836], [6.675, 11.744, 9.363], [3.718, 3.849, 0.629], [3.657, 3.258, 7.881], [9.972, 10.758, 2.321], [2.843, 0.988, 0.463], [2.02, 8.265, 11.943], [10.808, 5.362, 11.466], [10.702, 5.229, 6.676], [2.383, 8.805, 2.443], [0.726, 6.971, 6.664], [0.452, 10.523, 10.753], [7.043, 9.916, 5.797], [0.003, 9.76, 1.319], [2.076, 3.33, 10.443], [5.676, 0.128, 11.958], [7.311, 6.502, 11.105], [10.392, 7.974, 11.769]], "Pb": [[2.041, 5.203, 4.384], [5.221, 4.136, 2.18], [5.464, 7.987, 5.3], [8.887, 5.992, 7.791], [7.722, 0.812, 10.878], [3.884, 2.245, 11.154], [11.132, 3.436, 3.158], [11.266, 3.012, 6.875], [7.237, 2.322, 5.053], [10.36, 10.156, 11.983], [1.077, 0.855, 5.042], [10.226, 3.398, 10.72], [4.908, 1.288, 7.652], [9.043, 6.136, 0.483], [11.525, 10.019, 7.294], [3.043, 10.672, 8.174], [3.748, 7.486, 1.075], [4.457, 12.132, 1.688], [1.634, 4.707, 0.247], [8.265, 12.094, 1.906], [8.958, 9.863, 4.425]]}}, "run_times": ["melt and quench on the learned potential PET-MAD-S 1.6 (with VASP's single points, to correct its pressure), 6 runs (97 to 99 atoms): 6,489 to 8,166 s each on 4 vCPUs (AMD EPYC).", "r²SCAN+rVV10 relaxation in VASP, 6 runs (97 to 99 atoms): 2,520 to 9,710 s each on 16 vCPUs (AMD EPYC, Intel Xeon).", "r²SCAN response to a field in VASP, 3 runs (97 to 99 atoms): 2,571 to 4,457 s each on 16 vCPUs (AMD EPYC, Intel Xeon).", "r²SCAN response to a field in VASP (again, by damped steps, as the Born charges had missed their sum rule), with no result, 2 runs: 5,114 to 7,546 s each on 16 vCPUs (AMD EPYC).", "r²SCAN+rVV10 elastic constants in VASP, 6 runs (97 to 99 atoms): 2,502 to 3,547 s each on 16 vCPUs (AMD EPYC, Intel Xeon).", "HSE06 levels in VASP, 4 runs (97 to 99 atoms): 284 to 557 s each on 16 vCPUs (AMD EPYC).", "r²SCAN optical spectrum in VASP, 4 runs (97 to 99 atoms): 820 to 1,551 s each on 16 vCPUs (AMD EPYC, Intel Xeon).", "r²SCAN response to a field in VASP (again, by damped steps, as the Born charges had missed their sum rule) (97 atoms): 2,926 s on 16 vCPUs (Intel Xeon).", "r²SCAN+rVV10 force constants in VASP, 2 runs (97 to 99 atoms): 1,605 to 1,966 s each on 16 vCPUs (AMD EPYC).", "r²SCAN response to a field in VASP, with no result: 20,868 s on 16 vCPUs (AMD EPYC)."]}